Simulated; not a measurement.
{"formula": "Sn3(PO4)F3", "space_group": "R3", "property": "surface energy and band edges", "of": {"face": "(1 1 -2 0)", "terminations": ["Sn, with F at 0.11 Å beneath it as cut", "F, with Sn at 0.70 Å beneath it as cut"]}, "method": {"name": "r²SCAN on a slab, with HSE06 for the band edges that are marked so", "program": "dft", "known_error": "In our tests on ten faces, ionisation energies were on average 0.4 eV off in HSE06 and 0.8 in r²SCAN, and up to 1.1 and 1.7 too low (MgO), and seven faces' affinities 0.3 and 0.4 eV off on average, and up to 0.9 and 1.2; the surface energy is untested."}, "notes": ["The cut breaks 6.2 Sn–F (2.25 Å) bonds per nm², for the two new faces together.", "The slab's two sides differ, so its energy and stress are their means, and any pair of numbers is in the order of the terminations.", "The slab is bare and stoichiometric. A learned potential (PET-OMat) chose its cut and starting positions, from which r²SCAN relaxed it, with its middle held. A reconstruction may have been missed.", "The values leave out spin–orbit coupling.", "The remaining notes are on the crystal's structure and ground state.", "The gap in r²SCAN is typically 20 to 30% too narrow, by our tests."], "structure": {"cell": {"a": 11.953, "c": 4.64}, "sites": [["Sn", "9b", 0.0962, 0.5488, 0], ["P", "3a", 0, 0, 0.8362], ["O", "3a", 0, 0, 0.5008], ["O", "9b", 0.0853, 0.9447, 0.9357], ["F", "9b", 0.1315, 0.3966, 0.055]], "relaxed_in": "r²SCAN", "starting_structure": "a measured one from the Crystallography Open Database", "slab": {"atoms": 33, "thickness_A": 17.9, "surface_cell": {"a": 4.64, "b": 7.07, "gamma": 77.4}}}, "values": {"mean_surface_energy_J_per_m2": 0.18, "ionisation_energy_eV": [6.52, 6.51], "electron_affinity_eV": [2.25, 2.23], "ionisation_energy_hse06_eV": [6.88, 6.87], "electron_affinity_hse06_eV": [2.0, 1.99], "mean_tensile_surface_stress_averaged_over_directions_N_per_m": -0.1, "outer_atoms_move_out_from_slab_middle_A": [{"Sn": -0.07}, {"F": -0.39}]}, "ground_state": {"method": "r²SCAN", "program": "dft", "energy_above_hull_meV_per_atom": 0, "magnetic_order": "none"}, "run_times": {"this_property": ["The learned potential PET-OMat, first guess at the structure, which DFT may not use (11 atoms): 11 s on 4 vCPUs (AMD EPYC).", "The learned potential PET-OMat, screening and relaxations of candidate slabs, 4 runs (at most 128 atoms): from 83 s (1 face) to 7.3 min (13 faces) on 16 vCPUs, summing to 13 min.", "r²SCAN single point, 9 runs: from 22 s (33 atoms, 15 k-points, cell with vacuum) to 3.2 min (55 atoms, 64 k-points, cell with vacuum) on 16 vCPUs (AMD EPYC), summing to 7.7 min.", "r²SCAN single point, 6 runs: from 15 s (11 atoms, 63 k-points) to 37 s (22 atoms, 15 k-points, cell with vacuum) on 4 vCPUs (AMD EPYC), summing to 2.0 min.", "r²SCAN relaxation in a fixed cell, 4 runs (cell with vacuum): from 27 s (22 atoms, 12 k-points, 7 steps) to 1.9 min (55 atoms, 8 k-points, 11 steps) on 16 vCPUs (AMD EPYC), summing to 3.6 min.", "r²SCAN single point with band energies, 2 runs (cell with vacuum): 50 s (33 atoms, 15 k-points, bands at 29 k-points) and 79 s (55 atoms, 10 k-points, bands at 22 k-points) on 16 vCPUs (AMD EPYC).", "r²SCAN single point with band energies, 2 runs (11 atoms, bands at 1 k-point): 8 s (32 k-points) and 13 s (54 k-points) on 4 vCPUs (AMD EPYC).", "HSE06 single point with band energies (11 atoms, 32 k-points, bands at 5 k-points): 20 s on 16 vCPUs (AMD EPYC).", "HSE06 single point (22 atoms, 6 k-points, cell with vacuum): 2.6 min on 16 vCPUs (AMD EPYC).", "Together these used 8.0 vCPU-hours.", "These runs were for 4 cuts of its faces together."]}}